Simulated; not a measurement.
{"material": "amorphous In₅₉Zn₂₇Ga₁₄ oxide", "nominal_atomic_percent": {"Ga": 5.92, "In": 24.95, "O": 57.72, "Zn": 11.42}, "how_its_cells_were_made": "The learned potential PET-MAD-S 1.6 cooled 6 melts of about 100 atoms (starting temperature 2900 to 3500 K) at 64 to 210 K/ps, with its pressure corrected to DFT's, to 45% of their starting temperature, and then to 300 K in a few ps. VASP, in r²SCAN+rVV10 without spin, then relaxed each glass's atoms and volume at 0 K. Springs kept the hot anions from pairing. So fast a quench leaves more disorder than a real glass has, and the composition may really crystallise or unmix.", "cell": "Number 5 of 6. One cell's values scatter about the glass's.", "atoms_in_the_cell": {"Ga": 6, "In": 26, "O": 60, "Zn": 12}, "structure": {"method": "A learned potential's quench, last relaxed in r²SCAN+rVV10 by our DFT code.", "cubic_cell_side_angstrom": 10.944, "positions_angstrom": {"Ga": [[2.85, 7.33, 7.76], [2.22, 3.98, 8.93], [1.37, 6.26, 10.38], [6.76, 8.29, 1.95], [6.64, 7.43, 5.19], [8.28, 1.9, 9.65]], "In": [[9.35, 4.92, 8.92], [4.57, 2.05, 4.31], [9.11, 2.94, 3.17], [6.28, 10.23, 10.35], [4.81, 9.97, 6.94], [6.96, 7.11, 8.49], [3.57, 0.29, 1.48], [6.99, 10.81, 4.15], [9.78, 8.13, 4.64], [4.4, 4.8, 6.49], [4.37, 7.11, 10.61], [10.77, 2.27, 7.96], [0.3, 5.25, 2.66], [10.32, 0.1, 5.11], [4.23, 7.94, 3.57], [8.13, 10.19, 7.46], [7.45, 2.58, 6.45], [10.38, 7.75, 7.75], [5.55, 3.93, 9.34], [10.22, 10.18, 10.08], [9.29, 5.19, 5.7], [1.31, 8.25, 2.07], [6.9, 5.36, 0.9], [9.28, 10.83, 1.98], [0.43, 2.55, 0.25], [3.48, 3.65, 1.11]], "O": [[10.82, 4.28, 4.5], [6.31, 10.64, 8.32], [2.86, 3.7, 5.43], [9.25, 3.59, 7.13], [0.88, 4.12, 7.68], [7.2, 3.77, 2.1], [4.91, 5.13, 0.15], [1.18, 10.23, 9.41], [6.18, 8.05, 10.16], [1.99, 4.05, 2.61], [1.55, 2.14, 9.35], [7.5, 5.29, 9.88], [2.82, 6.24, 6.29], [9.75, 3.1, 9.79], [10.02, 0.91, 0.36], [7.02, 2.71, 8.5], [5.54, 5.65, 8.0], [8.91, 9.86, 3.8], [9.31, 0.72, 8.59], [0.77, 9.39, 4.41], [5.12, 7.48, 1.71], [9.73, 9.34, 6.41], [4.51, 2.48, 10.66], [0.4, 6.47, 0.95], [7.88, 1.25, 2.85], [5.64, 3.3, 5.64], [3.29, 0.51, 7.51], [3.97, 8.57, 8.47], [3.81, 3.45, 8.15], [10.59, 1.34, 3.44], [1.82, 4.37, 10.74], [4.58, 3.83, 3.03], [8.96, 8.86, 9.03], [10.6, 7.22, 3.05], [4.16, 10.61, 10.56], [2.64, 1.22, 4.37], [2.13, 1.76, 1.38], [10.91, 6.66, 5.91], [0.69, 0.97, 6.54], [6.58, 8.44, 6.72], [3.62, 8.96, 5.36], [10.83, 6.39, 9.27], [8.22, 6.73, 4.72], [2.43, 6.83, 3.52], [1.42, 8.46, 7.29], [10.51, 9.22, 1.08], [7.38, 9.81, 1.21], [5.36, 6.15, 4.7], [8.67, 6.37, 7.51], [10.25, 3.7, 1.64], [2.44, 7.84, 0.15], [8.27, 0.73, 5.84], [6.3, 8.73, 3.79], [2.8, 6.08, 9.14], [7.94, 6.93, 1.68], [7.16, 1.18, 10.85], [8.0, 3.8, 4.71], [2.95, 9.54, 2.54], [5.18, 0.96, 2.57], [5.47, 0.41, 5.4]], "Zn": [[6.31, 4.46, 3.89], [3.18, 4.98, 3.84], [1.7, 7.74, 5.31], [1.23, 4.87, 5.93], [2.78, 9.4, 9.88], [9.67, 7.46, 1.22], [1.57, 10.4, 7.54], [2.51, 10.28, 4.4], [2.5, 1.92, 6.3], [1.37, 2.25, 3.23], [6.53, 1.97, 1.53], [3.49, 1.41, 9.3]]}}, "density": {"method": "The volume that VASP's r²SCAN+rVV10 gave after the learned potential's quench.", "known_error": "It was 4% from the measured density (root mean square) in 45 oxide glasses and dense films.", "g_per_cm3": 6.52}, "thermal_conductivity": {"method": "Calculated by the harmonic theory of Allen and Feldman, in r²SCAN+rVV10 without spin, by our plane-wave PAW DFT code. That relaxed the cell's atoms again at its volume, to 0.003 eV/Å, and found its force constants by perturbation theory, at 500 eV and Γ. They were interpolated to 4×4×4 wavevectors, with the long-ranged forces of the Born charges. A mode's diffusivity sums its couplings to the others by the heat flux, and we gave that sum's delta function a Gaussian's standard deviation of 0.94 meV, which is four spacings of the lower half of the modes. The modes have Bose–Einstein statistics, and the structure is frozen at every temperature. Anharmonicity, the long free paths of sound waves, any electrons' heat and a film's interfaces are left out.", "known_error": "It usually reads low, and it failed its check on films. For about 55 bulk oxide glasses at room temperature, it gave a median 0.8 of the measured value, and 0.65 to 1.1 for eight in ten. About a quarter of those were measured as diffusivities, which we multiplied by our own heat capacities. For 19 oxide and nitride films the median was 0.8 too, but that range was 0.5 to 1.6, and it predicted the changes between one laboratory's films no better than assuming none. In–Zn and In–Ga–Zn oxides read 0.45 to 0.75, and no oxide of Hf or Zr could be checked. Other temperatures are nearly unchecked, and the cold values can be much lower still, as Si₃N₄'s was at 100 K.", "at_300_k_w_per_m_k": 0.852, "along_x_y_and_z_at_300_k_w_per_m_k": [0.876, 0.839, 0.841], "by_temperature_w_per_m_k": {"100 K": 0.498, "150 K": 0.645, "200 K": 0.743, "250 K": 0.808, "300 K": 0.852, "400 K": 0.904, "500 K": 0.931, "600 K": 0.947}}, "dielectric_response": {"method": "Perturbation theory in r²SCAN+rVV10 by our DFT code, on a shifted 2×2×2 mesh, with the ions' part from the harmonic modes at Γ. One soft mode can dominate that part in a cell.", "known_error": "These weren't themselves checked against measurements. In 356 oxide cells both constants were a median 2% above those of a method in VASP, whose static constant erred by about 25% against measured oxides. That one was 1.6 to 1.8 times too high for five of nine films with much La or Zr, and only 0.4 to 0.6 of the four highest measured constants, those of Nb₂O₅, SrTa₂O₆, LaLuO₃ and a bismuth borate.", "electronic_dielectric_constant": 4.44, "static_dielectric_constant": 16.5, "mean_born_charges_e": {"Ga": 2.86, "In": 3.27, "O": -2.14, "Zn": 2.18}}, "notes_on_the_results": {"remarks": ["1 of the 6 melts showed Bragg peaks at first, and ended amorphous only when cooled again, faster."]}, "run_times": ["r²SCAN+rVV10 relaxation, perturbation theory with a field and Allen–Feldman sums in our DFT code (104 atoms): 730 s on 16 vCPUs (AMD EPYC)."]}